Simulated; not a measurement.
{"formula": "RbSc5Te8", "space_group": "C2/m", "property": "electronic permittivity and Born charges", "method": {"name": "HSE06 perturbation theory, with the ions held, on the structure from r²SCAN+rVV10", "program": "dft", "known_error": "In our tests of HSE06 on 19 crystals without moments, the electronic permittivity was typically 2% from the measured one, and at worst 35% too low."}, "notes": ["The structure's stability wasn't tested in HSE06.", "The values leave out spin–orbit coupling.", "The remaining notes are on the crystal's structure and ground state.", "Without spin–orbit coupling, a narrow gap in r²SCAN+rVV10 of a compound of Sb, Te, Hg or Tl can be too wide as well as too narrow.", "With spin–orbit coupling a gap in r²SCAN+rVV10 is usually too narrow, so it needn't be nearer the real one than the gap without."], "caution": "Some of these results are doubtful; see the notes after them.", "values": {"electronic_permittivity": null, "refractive_index": null, "principal_refractive_indices": null, "birefringence": null, "reflectance_below_the_gap": null, "electronic_polarisability_Å3_per_formula_unit": null, "electronic_permittivity_tensor": null, "born_charges_e": null}, "structure": {"cell": {"a": 21.342, "b": 4.149, "c": 10.239, "beta": 104.3}, "sites": [["Rb", "2a", 0, 0, 0], ["Sc", "2d", 0, 0.5, 0.5], ["Sc", "4i", 0.1557, 0, 0.4766], ["Sc", "4i", 0.2052, 0, 0.845], ["Te", "4i", 0.0749, 0, 0.6659], ["Te", "4i", 0.2623, 0, 0.3415], ["Te", "4i", 0.3361, 0, 0.0015], ["Te", "4i", 0.4156, 0, 0.6865]], "relaxed_in": "r²SCAN+rVV10", "starting_structure": "a calculated one from the Materials Project"}, "ground_state": {"method": "r²SCAN+rVV10", "program": "dft", "energy_above_hull_meV_per_atom": 0, "magnetic_order": "none"}, "notes_on_the_results": {"notes": ["Those differ slightly, which adds to the error of any difference between the runs, and can by itself fail a check.", "The numbers that follow are only as calculated, and are too unsure to count as results. The response to a field didn't converge with the k-points of our usual mesh, and no finer one was run.", "Electronic permittivity ε∞, with the ions held: 8.93 along b, and from 7.38 to 8.15 in the plane of a and c, with a mean of 8.16. Well below the gap and above the vibrations, the mean gives a refractive index of 2.856, and the birefringence is 0.271.", "Born charges in e, as means over directions, with their range over an element's sites: Rb +1.63, Sc +3.34 to +3.63, Te −2.61 to −2.21.", "Where the gap without exact exchange is narrow or closed, as it is here, HSE06's electronic permittivity can be far off."]}, "run_times": {"this_property": ["HSE06 single point (14 atoms, 24 k-points): 61 s on 16 vCPUs (Intel Xeon).", "HSE06 DFPT permittivity and Born charges with their ground state (14 atoms, 24 k-points): 36 min on 32 vCPUs (Intel Xeon).", "r²SCAN DFPT permittivity and Born charges with their ground state (14 atoms, 24 k-points): 2.8 min on 16 vCPUs (Intel Xeon).", "r²SCAN DFPT permittivity and Born charges with their ground state (14 atoms, 108 k-points, 192-point k-mesh for the density and further k-points of its own for the field's response): 4.5 min on 16 vCPUs (Intel Xeon).", "Together these used 21 vCPU-hours."]}}